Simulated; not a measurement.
{"formula": "MnIrPtGa", "space_group": "I-4m2", "property": "optical response and colour of a metal", "method": {"name": "r²SCAN", "program": "dft", "known_error": "In our tests on 21 metals, its reflectance near 633 nm missed the measured one by 4 percentage points in the median, but by 19 to 28 in copper, TiN and AuAl₂, and in an earlier test by 38 in VN."}, "notes": ["The spectrum is that of independent particles, without local fields or spin–orbit coupling. The free electrons' damping isn't calculated, but taken as 0.1 eV. The transitions between bands are smeared by 0.1 eV, and their lifetimes, which would smooth peaks and dips, are left out.", "A reflectance is a flat surface's at normal incidence, and the colour is that of its mirror reflection in daylight. They and ε are means over polarisations. The film is free-standing and has that mean ε, and the sunlight is AM1.5G. The sphere is far smaller than the wavelength, and a value for a range is a mean over photon energy. The dip is the lowest clear local minimum from 390 to 750 nm, and its place is only rough.", "These are the figures of the magnetic order that is given, and can change much with that order. The plasma energy and colour can be far off if the moments are false.", "The lowest plasmon is taken as the first energy at which ε₁ rises through zero with an ε₂ under 2, or under 5 if that zero is sharp. The strongest peak of energy loss can lie far higher. Over 8 eV ε₁ often grazes zero, so the plasmon can be many eV wide, and another zero could have counted. Its energy hasn't been tested against measurement.", "The remaining notes are on the crystal's structure and ground state.", "r²SCAN can give a metal moments that are too large, or that the real one lacks, and can choose the wrong order."], "values": {"unscreened_plasma_energy_of_free_electrons_eV": 3.59, "least_unscreened_plasma_energy_over_polarisations_eV": 3.1, "polarisation_of_plasmon_and_onset": "along c", "lowest_plasmon_eV": 17.41, "interband_onset_eV": null, "reflectance_percent": {"450 nm": 60, "550 nm": 58, "633 nm": 55, "650 nm": 54}, "permittivity_at_633_nm": {"ε1": 12, "ε2": 29}, "dip_in_reflectance": {"wavelength_nm": 740, "reflectance_percent": 53}, "interband_ε2": {"0.5 eV": 4.4, "0.75 eV": 13, "1 eV": 44, "1.25 eV": 50, "1.5 eV": 30, "2 eV": 30, "3 eV": 17, "5 eV": 8.2}, "colour_CIELAB": {"L*": 81, "a*": -2, "b*": -2, "C*": 2}, "sunlight_absorbed_by_an_opaque_piece_percent": 42, "daylight_through_a_10_nm_film_percent": 14, "width_of_hyperbolic_range_eV": 0.0, "absorption_of_a_small_sphere_in_water_um2_per_um3": {"400 to 700 nm": 10, "700 to 1350 nm": 3.6}, "mean_interband_ε2_from_800_to_2500_nm": 31}, "structure": {"cell": {"a": 4.043, "c": 6.967}, "sites": [["Mn", "2a", 0, 0, 0], ["Ir", "2c", 0, 0.5, 0.25], ["Pt", "2d", 0, 0.5, 0.75], ["Ga", "2b", 0, 0, 0.5]], "relaxed_in": "r²SCAN", "starting_structure": "a calculated one from the Alexandria database"}, "ground_state": {"method": "r²SCAN", "program": "dft", "energy_above_hull_meV_per_atom": 9, "magnetic_order": "antiferromagnetic"}, "notes_on_the_results": {"notes": ["The free electrons' plasma energy is 3.59 eV (3.1 across c and 4.4 along c). The plasmon is given for light polarised along c, where the crystal conducts best. That polarisation's ε₁ first rises through zero at 0.62 eV, but with an ε₂ of 17 that is too damped to count as a plasmon. The lowest zero that is sharp, or has little loss, is the plasmon at 17.41 eV.", "Up to 8 eV, the mean ε₂ of the transitions between bands has local peaks of 51 at 1.2 eV and 33 at 2.1 eV. For light polarised along c, the ε₂ of the transitions between bands is already over 1 at 0.3 eV, the lowest energy that is looked at, so no onset is given. A clear window, in which it stays under 1 just above the plasmon, is looked for only where the plasmon lies under 5 eV.", "At 633 nm, depending on the polarisation, it reflects 52% across c and 60% along c, a contrast of 7 points by the unrounded values.", "The absorption of a small sphere of it in water has no strong, clear peak between 0.5 and 5 eV, but rises to 61 μm² per μm³ by 5 eV. The sphere's plasmon needs ε₁ near −3.5 and a small ε₂.", "From 2.13 eV to 2.65 eV, ε₁ is negative for one polarisation and positive for another, and that is the widest of several such stretches. But to count as hyperbolic it has to be larger in size than ε₂ in both, and no such range is 0.05 eV wide. Within that stretch it comes nearest at 2.28 eV, where ε is 7.8 + 24i across c and −12 + 37i along c."]}, "run_times": {"this_property": ["r²SCAN single point with independent-particle optics (8 atoms, 720 k-points, 180-point k-mesh for the optics, 131 bands, k·p interpolation between the k-points, spin-polarised): 3.1 min on 4 vCPUs (Intel Xeon)."]}}